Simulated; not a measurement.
{"formula": "C32H36N2", "space_group": "P-1", "property": "electric field gradients and quadrupole couplings", "method": {"name": "r²SCAN+rVV10", "program": "dft", "known_error": "In our tests on 74 crystals, 83 quadrupole couplings of various elements lay typically 10% from the measured ones, and within 25% four times in five, though small ones can be far off."}, "notes": ["The gradients are for atoms at rest. Vzz is the tensor's principal value of largest size. A coupling is the size of eQVzz/h, for the isotope's tabulated quadrupole moment Q (Stone, IAEA, INDC(NDS)-0833, 2021). A site's number counts its element's sites in the structure's order.", "Our tests had no ²H, and no ¹⁴N in a molecule. Where water or a CH₃, NH₃ or NH₄ group turns, a measured coupling is an average, and can be far smaller."], "caution": "The crystal's structure or ground state is in some doubt; see the notes after the results.", "values": {"sites": {"C1": {"Vzz_1e21_V_per_m2": -2.38, "asymmetry": 0.5}, "C2": {"Vzz_1e21_V_per_m2": -0.33, "asymmetry": 0.14}, "C3": {"Vzz_1e21_V_per_m2": 2.33, "asymmetry": 0.23}, "C4": {"Vzz_1e21_V_per_m2": 2.22, "asymmetry": 0.18}, "C5": {"Vzz_1e21_V_per_m2": 2.49, "asymmetry": 0.21}, "C6": {"Vzz_1e21_V_per_m2": -0.44, "asymmetry": 0.5}, "C7": {"Vzz_1e21_V_per_m2": 2.2, "asymmetry": 0.28}, "C8": {"Vzz_1e21_V_per_m2": -0.36, "asymmetry": 0.13}, "C9": {"Vzz_1e21_V_per_m2": 2.89, "asymmetry": 0.4}, "C10": {"Vzz_1e21_V_per_m2": 2.98, "asymmetry": 0.16}, "C11": {"Vzz_1e21_V_per_m2": 2.63, "asymmetry": 0.24}, "C12": {"Vzz_1e21_V_per_m2": 2.82, "asymmetry": 0.19}, "C13": {"Vzz_1e21_V_per_m2": 2.36, "asymmetry": 0.6}, "C14": {"Vzz_1e21_V_per_m2": 2.59, "asymmetry": 0.19}, "C15": {"Vzz_1e21_V_per_m2": 2.82, "asymmetry": 0.26}, "C16": {"Vzz_1e21_V_per_m2": 2.95, "asymmetry": 0.21}, "H1": {"Vzz_1e21_V_per_m2": 2.7, "asymmetry": 0.01, "isotope": "2H", "quadrupole_coupling_size_MHz": 0.186, "highest_NQR_line_MHz": 0.14}, "H2": {"Vzz_1e21_V_per_m2": 2.74, "asymmetry": 0.02, "isotope": "2H", "quadrupole_coupling_size_MHz": 0.189, "highest_NQR_line_MHz": 0.143}, "H3": {"Vzz_1e21_V_per_m2": 2.88, "asymmetry": 0.06, "isotope": "2H", "quadrupole_coupling_size_MHz": 0.199, "highest_NQR_line_MHz": 0.152}, "H4": {"Vzz_1e21_V_per_m2": 2.82, "asymmetry": 0.05, "isotope": "2H", "quadrupole_coupling_size_MHz": 0.195, "highest_NQR_line_MHz": 0.149}, "H5": {"Vzz_1e21_V_per_m2": 2.52, "asymmetry": 0.05, "isotope": "2H", "quadrupole_coupling_size_MHz": 0.174, "highest_NQR_line_MHz": 0.133}, "H6": {"Vzz_1e21_V_per_m2": 2.56, "asymmetry": 0.04, "isotope": "2H", "quadrupole_coupling_size_MHz": 0.177, "highest_NQR_line_MHz": 0.134}, "H7": {"Vzz_1e21_V_per_m2": 2.9, "asymmetry": 0.08, "isotope": "2H", "quadrupole_coupling_size_MHz": 0.201, "highest_NQR_line_MHz": 0.155}, "H8": {"Vzz_1e21_V_per_m2": 2.73, "asymmetry": 0.02, "isotope": "2H", "quadrupole_coupling_size_MHz": 0.189, "highest_NQR_line_MHz": 0.142}, "H9": {"Vzz_1e21_V_per_m2": 2.91, "asymmetry": 0.06, "isotope": "2H", "quadrupole_coupling_size_MHz": 0.201, "highest_NQR_line_MHz": 0.154}, "H10": {"Vzz_1e21_V_per_m2": 2.73, "asymmetry": 0.02, "isotope": "2H", "quadrupole_coupling_size_MHz": 0.189, "highest_NQR_line_MHz": 0.143}, "H11": {"Vzz_1e21_V_per_m2": 2.86, "asymmetry": 0.07, "isotope": "2H", "quadrupole_coupling_size_MHz": 0.197, "highest_NQR_line_MHz": 0.152}, "H12": {"Vzz_1e21_V_per_m2": 2.9, "asymmetry": 0.07, "isotope": "2H", "quadrupole_coupling_size_MHz": 0.201, "highest_NQR_line_MHz": 0.154}, "H13": {"Vzz_1e21_V_per_m2": 2.73, "asymmetry": 0.06, "isotope": "2H", "quadrupole_coupling_size_MHz": 0.189, "highest_NQR_line_MHz": 0.144}, "H14": {"Vzz_1e21_V_per_m2": 2.78, "asymmetry": 0.02, "isotope": "2H", "quadrupole_coupling_size_MHz": 0.192, "highest_NQR_line_MHz": 0.145}, "H15": {"Vzz_1e21_V_per_m2": 2.71, "asymmetry": 0.05, "isotope": "2H", "quadrupole_coupling_size_MHz": 0.187, "highest_NQR_line_MHz": 0.143}, "H16": {"Vzz_1e21_V_per_m2": 2.8, "asymmetry": 0.02, "isotope": "2H", "quadrupole_coupling_size_MHz": 0.194, "highest_NQR_line_MHz": 0.146}, "H17": {"Vzz_1e21_V_per_m2": 2.83, "asymmetry": 0.08, "isotope": "2H", "quadrupole_coupling_size_MHz": 0.195, "highest_NQR_line_MHz": 0.151}, "H18": {"Vzz_1e21_V_per_m2": 2.9, "asymmetry": 0.06, "isotope": "2H", "quadrupole_coupling_size_MHz": 0.201, "highest_NQR_line_MHz": 0.154}, "N": {"Vzz_1e21_V_per_m2": -11.6, "asymmetry": 0.02, "Vzz_axis": "at 75° to its shortest bond (to C)", "isotope": "14N", "quadrupole_coupling_size_MHz": 5.74, "highest_NQR_line_MHz": 4.34}}}, "structure": {"cell": {"a": 6.036, "b": 8.446, "c": 12.295, "alpha": 83.54, "beta": 79.79, "gamma": 72.39}, "sites": [["C", "2i", 0.0081, 0.0391, 0.3857], ["C", "2i", 0.0139, 0.7761, 0.9516], ["C", "2i", 0.1255, 0.0676, 0.5605], ["C", "2i", 0.1312, 0.1027, 0.4463], ["C", "2i", 0.2123, 0.8056, 0.7568], ["C", "2i", 0.213, 0.1105, 0.0854], ["C", "2i", 0.212, 0.1213, 0.2083], ["C", "2i", 0.2269, 0.8121, 0.8781], ["C", "2i", 0.2319, 0.1463, 0.627], ["C", "2i", 0.2333, 0.5451, 0.3137], ["C", "2i", 0.2962, 0.5545, 0.1993], ["C", "2i", 0.3422, 0.6108, 0.3804], ["C", "2i", 0.3881, 0.2335, 0.5925], ["C", "2i", 0.4167, 0.3086, 0.7809], ["C", "2i", 0.4739, 0.6262, 0.1527], ["C", "2i", 0.4838, 0.3117, 0.6652], ["H", "2i", 0.0223, 0.6455, 0.9454], ["H", "2i", 0.018, 0.7908, 0.0384], ["H", "2i", 0.0947, 0.49, 0.3511], ["H", "2i", 0.1694, 0.1334, 0.715], ["H", "2i", 0.2237, 0.6776, 0.7391], ["H", "2i", 0.2116, 0.2479, 0.2234], ["H", "2i", 0.2277, 0.1874, 0.4049], ["H", "2i", 0.2311, -0.019, 0.0716], ["H", "2i", 0.2082, 0.5063, 0.1468], ["H", "2i", 0.2337, 0.9365, 0.8917], ["H", "2i", 0.2882, 0.6071, 0.4695], ["H", "2i", 0.2796, 0.253, 0.8194], ["H", "2i", 0.359, 0.839, 0.7039], ["H", "2i", 0.3664, 0.1416, 0.0372], ["H", "2i", 0.3699, 0.0339, 0.2351], ["H", "2i", 0.39, 0.7228, 0.8979], ["H", "2i", 0.458, 0.2443, 0.505], ["H", "2i", 0.4727, 0.3687, 0.9364], ["N", "2i", 0.0083, 0.0782, 0.2712]], "relaxed_in": "r²SCAN+rVV10", "starting_structure": "a measured one from the Crystallography Open Database"}, "ground_state": {"method": "r²SCAN+rVV10", "program": "dft", "energy_above_hull_meV_per_atom": 137, "magnetic_order": "none"}, "notes_on_the_results": {"notes": ["By Löwdin's projections, N's p orbital along the axis of Vzz holds 1.68 electrons, and the two across it 1.14 each on average. These counts move charge from anions to cations, so they compare only between sites with like neighbours, and to about 0.03 electron. In our tests such counts followed large changes of a gradient, but not always those of about 10%.", "The remaining notes are on the crystal's structure and ground state.", "Its volume ends 5% smaller than in the measured structure from which it began. The calculation leaves out thermal and zero-point expansion.", "In our tests on crystals of molecules, so narrow a gap in r²SCAN+rVV10 was typically 25 to 40% narrower than HSE06's, which may itself be too narrow."]}, "run_times": {"this_property": ["r²SCAN+rVV10 single point with electric field gradients (70 atoms, 80 k-points): 18 s on 16 vCPUs (AMD EPYC).", "r²SCAN+rVV10 single point (70 atoms, 80 k-points): 55 s on 16 vCPUs (Intel Xeon).", "Together these used 19 vCPU-minutes."]}}